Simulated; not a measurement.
{"title": "CH₃* + H* → CH₄(g), at two top atoms that face each other across a trough (Ge–CH₃ and Sn–H) on otherwise H-covered Ge(110)", "sort": "recombinative desorption", "process": "epitaxy on Ge from the vapour, or its doping, pretreatment or contamination", "equation": "CH₃* + H* → CH₄(g)", "surface": "H-covered Ge(110): unreconstructed. Each dangling bond bears H, except at the reacting site. The site is two top atoms that face each other across a trough (Ge and Sn), of which the first bears CH₃ and the second H. In the equation, * marks a group on the surface.", "series": [{"series": "recombinative desorption, as the reaction changes (crystal: Ge; face: (110); cover of the other sites: H; site: two top atoms that face each other across a trough; site's atoms: Ge and Sn)", "what_changes": "the reaction", "here": "CH₃* + H* → CH₄(g), at two top atoms that face each other across a trough (Ge–CH₃ and Sn–H)"}, {"series": "recombinative desorption, as the site's atoms change (reaction: CH₃* + H* → CH₄(g); crystal: Ge; face: (110); cover of the other sites: H; site: two top atoms that face each other across a trough)", "what_changes": "the site's atoms", "here": "at two top atoms that face each other across a trough (Ge–CH₃ and Sn–H)"}, {"series": "recombinative desorption, as the site changes (reaction: CH₃* + H* → CH₄(g); crystal: Ge; face: (110); cover of the other sites: H; site's atoms: Ge and Sn)", "what_changes": "the site", "here": "at two top atoms that face each other across a trough (Ge–CH₃ and Sn–H)"}], "method": {"slab": "The slab has 5 atomic layers, and was built at the bulk's r²SCAN+rVV10 lattice constants. Its lowest layer is held, as is the underside's ending of H. The top's reconstruction and cover were chosen, and weren't tested against others. For this record DFT relaxed all but the 24 held atoms of the slab's 87 (SnGe₅₉CH₂₆), in a periodic cell of 12.00 by 11.31 Å at 90° (1.36 nm²) that is 27.5 Å high.", "dft": "Plane-wave PAW DFT in our DFT code, with a cutoff of 510 eV (around which the plane waves fade out), a 2×2 mesh of k-points shifted from Γ by 0.5 and 0.5 of a step, Gaussian smearing of 0.02 eV and a dipole correction. Each gas is one molecule in a box, at the same cutoff. Structures were converged on r²SCAN+rVV10's own forces, to 0.03 eV/Å unless a doubt says otherwise, by our optimiser, in which a learned potential only chooses the next point. Each energy is then a single point with a search for lower electronic states, magnetic ones included. The values in HSE06-D3(BJ), rev-vdW-DF2 and RPBE are such single points on r²SCAN+rVV10's structures, and not those methods' own minima or saddles. RPBE has no dispersion term, so can put a state that dispersion binds, as it does a large adsorbed molecule, far too high.", "search": "Paths were searched with the potential PET-MAD (PET-MAD-S 1.6, learned from r²SCAN without spin), with D3(BJ) added. From 1 choice of reacting atoms it relaxed 97 poses with the bonds half made, tried to climb from 3 of them to saddles, and drove the bonds from 10 other starts, and found 11 paths, repeats included. One of the lowest paths was then tried in DFT. Each saddle has a negative curvature in DFT, and was followed down on both sides. A lower path, or another reaction altogether, may exist.", "clusters": "A value “on a cluster” is the slab's in HSE06-D3(BJ), plus the named method's less HSE06-D3(BJ)'s on CH20Ge7Sn, which is cut from each structure around the reacting atoms, with H on its 12 cut bonds. A gas is its own cluster. Those runs are our DFT code's, all-electron and scalar-relativistic, with the functionals in x2c-TZVPPall with added diffuse functions, and with no counterpoise correction. Whatever the cluster leaves out, such as most of a molecule's binding by dispersion, stays the hybrid's. As a test of the cut, the change from r²SCAN+rVV10 to HSE06-D3(BJ) in the barrier differs by 0.04 eV between cluster and slab, or 2% of that value.", "zero_point_terms": "They are harmonic, from the vibrations of 17 atoms at and around the reacting bonds, with all the others held. Each is for r²SCAN+rVV10's own states, and needn't suit a method whose value is between others."}, "known_errors": ["This sort of step missed our check against measurements. Against 6 measured barriers to the desorption of H₂ from Si, Ge and diamond, and of HCl and HBr from Ge, with zero-point terms added and the lowest of our mechanisms for each, r²SCAN+rVV10 was off by 0.33 eV on average (15% of their mean size), and too high in 4. On the same structures the error was 0.34 eV (15%) in HSE06-D3(BJ), 0.43 eV (19%) in rev-vdW-DF2, 0.49 eV (21%) in RPBE. Of 8 differences over 0.3 eV between those cases, r²SCAN+rVV10 had the right sign in 8, and was off by 0.63 eV (39%) on average. Most of the references rest on desorption peaks with an assumed prefactor, and are uncertain by about 15%. The largest misses, on diamond, are each for one mechanism. ", "In 94 random steps of this kind, a second search with two to four times the tries found a path more than 0.1 eV lower, or one with no barrier, in 6, where barriers averaged 1.0 eV. Six slower ones hadn't ended, and neither search can find a mechanism that wasn't among its routes.", "On our structures, mostly of non-metals, VASP's single points repeated 133 of r²SCAN+rVV10's barriers to 0.008 eV on average (1% of their mean size), and 159 reaction energies to 0.012 eV (1%). A finer k-mesh moved such values by under 0.01 eV on average (under 1%), and by 0.17 eV at most.", "Energies are electronic ones, extrapolated to no smearing, with no zero-point, thermal or entropy terms and no spin–orbit coupling. They hold for this slab and coverage, and the slab's size wasn't varied for this case."], "reacting_bonds": {"site_and_mechanism": "the two groups join and leave", "bonds_to_form": ["C84–H83"], "bonds_to_break": ["Ge8–C84", "Sn10–H83"]}, "outcome": "One saddle was found on the path.", "values": [{"quantity": "barrier", "definition": "The energy of the saddle less that of the path's start.", "eV": {"r²SCAN+rVV10": 2.12, "HSE06-D3(BJ)": 2.24, "rev-vdW-DF2": 1.84, "RPBE": 1.88, "ωB97M-V on a cluster": 2.55}, "agreement": "The slab's 3 methods with dispersion span 0.40 eV, or 19% of r²SCAN+rVV10's value.", "zero_point_term_to_add_eV": {"r²SCAN+rVV10": -0.09}}, {"quantity": "reverse barrier", "definition": "The energy of the saddle less that of the path's end.", "eV": {"r²SCAN+rVV10": 1.29, "HSE06-D3(BJ)": 1.36, "rev-vdW-DF2": 1.43, "RPBE": 1.64, "ωB97M-V on a cluster": 1.39}, "agreement": "The slab's 3 methods with dispersion span 0.14 eV, or 11% of r²SCAN+rVV10's value.", "zero_point_term_to_add_eV": {"r²SCAN+rVV10": -0.13}}, {"quantity": "reaction energy", "definition": "The energy of the products apart less that of the surface before the step. It's negative where the step releases energy. The surface after is the lowest of 3 relaxed forms.", "eV": {"r²SCAN+rVV10": 0.92, "HSE06-D3(BJ)": 1.03, "rev-vdW-DF2": 0.48, "RPBE": 0.1, "ωB97M-V on a cluster": 1.42}, "agreement": "The slab's 3 methods with dispersion agree on the sign, and span 0.55 eV, or 60% of r²SCAN+rVV10's value. RPBE, without dispersion, has the same sign as r²SCAN+rVV10.", "zero_point_term_to_add_eV": {"r²SCAN+rVV10": 0.04}}, {"quantity": "reaction energy before anything leaves", "definition": "The energy of the path's end less that of the surface before the step.", "eV": {"r²SCAN+rVV10": 0.8, "HSE06-D3(BJ)": 0.84, "rev-vdW-DF2": 0.37, "RPBE": 0.21, "ωB97M-V on a cluster": 1.13}, "agreement": "The slab's 3 methods with dispersion agree on the sign, and span 0.47 eV, or 59% of r²SCAN+rVV10's value. RPBE, without dispersion, has the same sign as r²SCAN+rVV10.", "zero_point_term_to_add_eV": {"r²SCAN+rVV10": 0.05}}, {"quantity": "desorption energy of what leaves", "definition": "The energy of the products apart less that of the path's end. It includes the surface's relaxation afterwards, and no barrier to it was searched for.", "eV": {"r²SCAN+rVV10": 0.12, "HSE06-D3(BJ)": 0.19, "rev-vdW-DF2": 0.11, "RPBE": -0.11, "ωB97M-V on a cluster": 0.29}, "agreement": "The slab's 3 methods with dispersion agree on the sign, and span 0.08 eV, or 67% of r²SCAN+rVV10's value. RPBE, without dispersion, has the opposite sign to r²SCAN+rVV10.", "zero_point_term_to_add_eV": {"r²SCAN+rVV10": -0.01}}], "rate_constants": {"about": "log₁₀ of rates in s⁻¹ over one saddle at one site, by harmonic transition-state theory. Each takes its method's energies, and r²SCAN+rVV10's quantum vibrations of the atoms that the zero-point terms cover, with those under 50 cm⁻¹ raised to that. The spread is that of the methods with dispersion. It isn't the whole error, since tunnelling, other paths, anharmonic motion and the other atoms' entropy are left out. None is given where a barrier is too low for the theory, or from a molecule that the method binds by under 3kT. They haven't been checked against measurements, and aren't rates of growth or etching.", "tables": [{"of": "From the path's start over the saddle.", "rates": [{"celsius": 300, "log10_per_second": {"r²SCAN+rVV10": -5.1, "HSE06-D3(BJ)": -6.2, "rev-vdW-DF2": -2.7, "RPBE": -3.0, "ωB97M-V on a cluster": -9.0}, "spread_in_decades": 6.3}, {"celsius": 400, "log10_per_second": {"r²SCAN+rVV10": -2.5, "HSE06-D3(BJ)": -3.4, "rev-vdW-DF2": -0.4, "RPBE": -0.7, "ωB97M-V on a cluster": -5.7}, "spread_in_decades": 5.3}, {"celsius": 500, "log10_per_second": {"r²SCAN+rVV10": -0.5, "HSE06-D3(BJ)": -1.2, "rev-vdW-DF2": 1.4, "RPBE": 1.1, "ωB97M-V on a cluster": -3.3}, "spread_in_decades": 4.7}]}, {"of": "Backwards from the path's end over the saddle. The molecule can desorb instead, so this doesn't rank gases by how readily they react.", "rates": [{"celsius": 300, "log10_per_second": {"r²SCAN+rVV10": null, "HSE06-D3(BJ)": -1.0, "rev-vdW-DF2": null, "RPBE": null, "ωB97M-V on a cluster": -1.3}}, {"celsius": 400, "log10_per_second": {"r²SCAN+rVV10": null, "HSE06-D3(BJ)": 0.6, "rev-vdW-DF2": null, "RPBE": null, "ωB97M-V on a cluster": 0.3}}, {"celsius": 500, "log10_per_second": {"r²SCAN+rVV10": null, "HSE06-D3(BJ)": null, "rev-vdW-DF2": null, "RPBE": null, "ωB97M-V on a cluster": 1.5}}]}]}, "states": {"about": "All of these are r²SCAN+rVV10's, unless a key names another method. An atom's number is its place in the cell, and a bonded neighbour is any atom within about 1.3 times the sum of the covalent radii, which at a saddle can be a mere contact. Energies count from the surface before the step, with any arriving gas far away. An imaginary wavenumber is from DFT's curvature along a direction that the optimiser's model gave, so its size is a lower limit. Stiff vibrations are the harmonic ones above 1300 cm⁻¹, of the atoms around the reacting bonds alone. Bader's charges are left out where their basins were doubtful, and on a slab with covalent bonds between like atoms, where their signs can mislead. Löwdin's are on another scale, and are too positive by the electrons that their orbitals miss, as their mean shows. A slab's gap and edges are those of the whole thin slab at its k-points, surface states and underside included, so they aren't the material's own. Those points omit Γ, so they can overstate even the slab's gap, and serve only to compare states. Where a molecule has no bound empty level, its LUMO is a state of its box. The dipole is the whole cell's, and is positive where its positive end is on top.", "in_order": [{"state": "the surface before the step", "is": "a minimum", "energy_eV": 0.0, "lengths_Å": {"C84–H83": 3.11, "Ge8–C84": 1.98, "Sn10–H83": 1.72}, "bonded_neighbours_Å": {"Ge8": "C84 1.98, Ge5 2.43, Ge4 2.44, Ge20 2.45", "Sn10": "H83 1.72, Ge1 2.58, Ge2 2.59, Ge22 2.62", "H83": "Sn10 1.72", "C84": "H85 1.09, H86 1.09, H87 1.09, Ge8 1.98"}, "loewdin_charges_e": {"Ge8": 0.29, "Sn10": 0.33, "H83": -0.09, "C84": -0.67, "mean of all atoms": 0.03}, "gap_eV": {"r²SCAN+rVV10": 2.11, "HSE06-D3(BJ)": 2.47}, "band_edges_from_the_vacuum_eV": {"r²SCAN+rVV10": {"highest_filled": -4.85, "lowest_empty": -2.74}, "HSE06-D3(BJ)": {"highest_filled": -5.02, "lowest_empty": -2.55}}, "dipole_e_Å": 0.08}, {"state": "the path's start", "is": "a minimum", "energy_eV": -0.03, "lengths_Å": {"C84–H83": 3.16, "Ge8–C84": 1.97, "Sn10–H83": 1.72}, "bonded_neighbours_Å": {"Ge8": "C84 1.97, Ge5 2.43, Ge4 2.43, Ge20 2.45", "Sn10": "H83 1.72, Ge1 2.58, Ge2 2.59, Ge22 2.62", "H83": "Sn10 1.72", "C84": "H86 1.09, H85 1.09, H87 1.09, Ge8 1.97"}, "loewdin_charges_e": {"Ge8": 0.29, "Sn10": 0.34, "H83": -0.09, "C84": -0.67, "mean of all atoms": 0.03}, "gap_eV": {"r²SCAN+rVV10": 2.11, "HSE06-D3(BJ)": 2.47}, "dipole_e_Å": 0.08}, {"state": "the saddle", "is": "a saddle", "energy_eV": 2.09, "lengths_Å": {"C84–H83": 1.4, "Ge8–C84": 2.23, "Sn10–H83": 2.14}, "angles_deg": {"Ge8–C84–H83": 81, "Sn10–H83–C84": 159}, "imaginary_wavenumber_per_cm": 1276, "bonded_neighbours_Å": {"Ge8": "C84 2.23, Ge20 2.43, Ge4 2.43, Ge5 2.47", "Sn10": "H83 2.14, Ge22 2.62, Ge2 2.63, Ge1 2.67", "H83": "C84 1.40, Sn10 2.14", "C84": "H85 1.09, H86 1.09, H87 1.11, H83 1.40, Ge8 2.23"}, "loewdin_charges_e": {"Ge8": 0.27, "Sn10": 0.08, "H83": 0.14, "C84": -0.68, "mean of all atoms": 0.03}, "gap_eV": {"r²SCAN+rVV10": 1.63, "HSE06-D3(BJ)": 2.0}, "dipole_e_Å": 0.21}, {"state": "the path's end", "is": "a minimum", "energy_eV": 0.8, "lengths_Å": {"C84–H83": 1.09, "Ge8–C84": 3.53, "Sn10–H83": 3.55}, "bonded_neighbours_Å": {"Ge8": "Ge20 2.41, Ge4 2.41, Ge5 2.41", "Sn10": "Ge2 2.66, Ge1 2.67, Ge22 2.70", "H83": "C84 1.09", "C84": "H86 1.09, H85 1.09, H87 1.09, H83 1.09"}, "loewdin_charges_e": {"Ge8": 0.2, "Sn10": 0.05, "H83": 0.18, "C84": -0.63, "mean of all atoms": 0.03}, "gap_eV": {"r²SCAN+rVV10": 0.68, "HSE06-D3(BJ)": 0.98}, "dipole_e_Å": -0.02}, {"state": "the surface after the step", "is": "a minimum", "stiff_vibrations_per_cm": [2004, 2007, 2055, 2059], "bonded_neighbours_Å": {"Ge8": "Ge20 2.40, Ge4 2.41, Ge5 2.41", "Sn10": "Ge2 2.66, Ge1 2.67, Ge22 2.69"}, "loewdin_charges_e": {"Ge8": 0.17, "Sn10": 0.06, "mean of all atoms": 0.03}, "gap_eV": {"r²SCAN+rVV10": 0.58, "HSE06-D3(BJ)": 0.85}, "band_edges_from_the_vacuum_eV": {"r²SCAN+rVV10": {"highest_filled": -4.98, "lowest_empty": -4.4}, "HSE06-D3(BJ)": {"highest_filled": -5.1, "lowest_empty": -4.25}}, "dipole_e_Å": -0.1}, {"state": "the leaving gas", "is": "a molecule of CH₄", "lengths_Å": {"C84–H83": 1.09}, "bonded_neighbours_Å": {"H83": "C84 1.09", "C84": "H85 1.09, H86 1.09, H87 1.09, H83 1.09"}, "loewdin_charges_e": {"H83": 0.21, "C84": -0.65, "mean of all atoms": 0.04}, "homo_lumo_gap_eV": {"r²SCAN+rVV10": 9.74, "HSE06-D3(BJ)": 10.18}}]}, "structures": {"about": "Positions in Å of the reacting groups and the atoms that hold them, with the vacuum along +z. The slab is periodic in its plane, so two bonded atoms may be printed a cell apart. The minima and saddles are r²SCAN+rVV10's.", "the path's start": "Ge1 -0.13 11.42 15.24; Ge2 4.12 11.41 15.25; Ge4 2.00 4.23 15.19; Ge5 6.01 4.23 15.17; Ge8 4.01 5.61 15.24; Sn10 1.98 9.94 15.39; Ge20 4.00 7.05 13.26; Ge22 2.00 8.45 13.24; H83 1.93 8.97 16.81; C84 4.02 6.60 16.94; H85 4.82 7.34 16.94; H86 3.07 7.10 17.09; H87 4.19 5.89 17.75", "the saddle": "Ge1 0.05 11.19 15.32; Ge2 4.04 11.29 15.25; Ge4 1.94 4.27 15.18; Ge5 5.94 4.34 15.20; Ge8 3.90 5.72 15.09; Sn10 2.12 9.53 15.60; Ge20 3.97 7.16 13.13; Ge22 1.97 8.54 13.18; H83 3.01 7.70 16.24; C84 3.72 6.80 17.04; H85 4.39 7.60 17.35; H86 2.84 6.72 17.68; H87 4.29 5.88 17.30", "the path's end": "Ge1 0.04 11.30 15.29; Ge2 3.96 11.29 15.28; Ge4 1.95 4.23 15.18; Ge5 6.05 4.23 15.17; Ge8 3.99 5.45 14.85; Sn10 2.00 9.58 15.85; Ge20 3.96 7.16 13.16; Ge22 1.97 8.57 13.35; H83 4.00 7.00 17.24; C84 4.37 6.57 18.17; H85 5.11 7.26 18.59; H86 3.54 6.45 18.86; H87 4.84 5.61 17.99"}, "run_times": ["relaxations with the learned potential PET-MAD and D3(BJ) (87 atoms): 35 s on 8 vCPUs (AMD EPYC).", "search for the step's paths with the learned potential PET-MAD and D3(BJ) (87 atoms): 689 s on 16 vCPUs (Intel Xeon).", "r²SCAN+rVV10 relaxation in our DFT code, with the learned potential PET-MAD choosing the steps, 8 runs (82 to 89 atoms): 79 to 298 s each on 16 vCPUs (AMD EPYC).", "r²SCAN+rVV10 single point in our DFT code, with a search for lower electronic states, 10 runs (82 to 87 atoms): 145 to 435 s each on 16 vCPUs (AMD EPYC, AMD EPYC 9755, Intel Xeon).", "r²SCAN+rVV10 search for saddles and their ends in our DFT code, with the learned potential PET-MAD choosing the steps (87 atoms): 1,304 s on 16 vCPUs (AMD EPYC).", "r²SCAN+rVV10 relaxation of a molecule in our DFT code, with the learned potential PET-MAD choosing the steps (5 atoms): 40 s on 8 vCPUs (Intel Xeon).", "r²SCAN+rVV10 single point of a molecule in our DFT code, with a search for lower electronic states (5 atoms): 22 s on 8 vCPUs (AMD EPYC 9755).", "rev-vdW-DF2 single point of a molecule in our DFT code, with a search for lower electronic states (5 atoms): 13 s on 8 vCPUs (AMD EPYC 9755).", "RPBE single point of a molecule in our DFT code, with a search for lower electronic states (5 atoms): 8 s on 8 vCPUs (AMD EPYC 9755).", "HSE06-D3(BJ) single point of a molecule in our DFT code, with a search for lower electronic states (5 atoms): 13 s on 8 vCPUs (AMD EPYC 9755).", "rev-vdW-DF2 single point in our DFT code, with a search for lower electronic states (87 atoms): 100 s on 16 vCPUs (AMD EPYC).", "RPBE single point in our DFT code, with a search for lower electronic states (87 atoms): 100 s on 16 vCPUs (AMD EPYC).", "HSE06-D3(BJ) single point in our DFT code, with a search for lower electronic states (87 atoms): 1,606 s on 16 vCPUs (AMD EPYC).", "rev-vdW-DF2 single points on 4 structures in our DFT code, with a search for lower electronic states (87 atoms): 1,069 s on 16 vCPUs (Intel Xeon).", "RPBE single points on 4 structures in our DFT code, with a search for lower electronic states (87 atoms): 336 s on 16 vCPUs (AMD EPYC).", "HSE06-D3(BJ) single points on 4 structures in our DFT code, with a search for lower electronic states (87 atoms): 3,113 s on 16 vCPUs (AMD EPYC).", "r²SCAN+rVV10 force constants by finite differences in our DFT code, 5 runs (82 to 87 atoms): 1,045 to 2,709 s each on 16 vCPUs (AMD EPYC, Intel Xeon).", "r²SCAN+rVV10 force constants by finite differences in our DFT code (5 atoms): 81 s on 8 vCPUs (AMD EPYC).", "single points of a molecule or a capped cluster in HSE06-D3(BJ), ωB97M-V, r²SCAN+rVV10, in a triple-zeta basis, in our DFT code, 6 runs (5 to 29 atoms): 5 to 66 s each on 8 vCPUs (AMD EPYC, AMD EPYC 9755)."]}